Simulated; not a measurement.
{"formula": "BaMoF6", "space_group": "R-3", "property": "phonon spectrum", "method": {"name": "harmonic phonons by finite displacements in r²SCAN+U", "program": "Our DFT code for the forces and phonopy 4.13 for the interpolation, with our own scripts for the force constants and sums", "known_error": "In our tests of r²SCAN, 11 of 136 crystals with a measured structure had an imaginary mode, and in 7 crystals whose lowest mode was at 20i to 73i cm⁻¹, VASP's lay within 9 cm⁻¹ of it."}, "notes": ["The force constants are from frozen waves at 4 distinct wavevectors, on a superlattice that is at least 10 Å across.", "The LO–TO splitting is from Born charges and ε∞ found by perturbation theory in our DFT code with PBEsol+U, on the crystal as relaxed in PBEsol+U, with a U of 4.38 eV on Mo, so the longitudinal modes and the highest frequency are less sure than the rest.", "The optical frequencies at Γ are without the shift of the longitudinal modes.", "The zone's boundary is listed only where a wave doubles the cell.", "The dispersion's lines are in the reciprocal axes of the conventional cell, and run from Γ up to the wave that doubles the primitive cell. A point with * is interpolated, which is least sure for the lowest branches, and can make a real mode imaginary. At ζ = 0 the longitudinal modes have their shift for that direction.", "A negative frequency is an imaginary one.", "Wavevectors q are in the reciprocal axes of the conventional cell.", "The remaining notes are on the crystal's structure and ground state.", "The gap in r²SCAN+U may be too narrow, but a U on Mo or W can also open a gap in a crystal that is really a metal.", "r²SCAN+U can choose the wrong magnetic order, or give one to a crystal that really has none."], "caution": "Some of these results are doubtful; see the notes after them.", "structure": {"cell": {"a": 5.494, "c": 16.28}, "sites": [["Ba", "3a", 0, 0, 0], ["Mo", "3b", 0, 0, 0.5], ["F", "18f", -0.0393, 0.2625, 0.5733]], "relaxed_in": "r²SCAN+U (U = 2.7 eV on Mo)", "starting_structure": "a guess, made by putting other elements into another crystal's structure, and relaxing or resizing it with learned potentials"}, "values": {"has_imaginary_modes": true, "most_imaginary_frequency_cm-1": -53, "most_imaginary_at": "q = (1/2, 0, 1/2)", "highest_frequency_cm-1": 654, "optical_frequencies_at_gamma_cm-1": [76, 76, 76, 76, 92, 145, 146, 146, 178, 178, 226, 232, 238, 266, 266, 373, 373, 501, 501, 537, 601], "highest_longitudinal_frequency_at_gamma_cm-1": 654, "frequencies_at_zone_boundary_cm-1": {"q = (1/2, 0, 1/2)": [-53, -27, 26, 64, 78, 82, 82, 99, 144, 155, 162, 181, 189, 220, 221, 237, 272, 282, 348, 392, 518, 533, 587, 599], "q = (0, 0, 3/2)": [-40, -40, 16, 63, 63, 65, 65, 92, 146, 146, 156, 157, 157, 235, 246, 253, 269, 269, 355, 355, 514, 514, 601, 638], "q = (0, 1/2, 1)": [-23, 18, 29, 30, 63, 92, 95, 100, 124, 155, 165, 170, 214, 217, 235, 243, 267, 272, 385, 412, 516, 525, 556, 600]}, "dispersion_cm-1": {"(ζ, 0, 0)": {"ζ = 0": [0, 0, 0, 76, 76, 76, 92, 107, 145, 146, 148, 178, 178, 226, 232, 238, 266, 300, 373, 373, 501, 537, 601, 620], "ζ = 3/8*": [-48, -23, 23, 58, 69, 86, 95, 98, 147, 152, 160, 182, 192, 221, 223, 236, 269, 282, 360, 391, 516, 535, 586, 601], "ζ = 3/4*": [-38, -16, 23, 50, 66, 74, 86, 99, 139, 145, 160, 170, 194, 228, 230, 240, 274, 277, 369, 371, 509, 534, 596, 605], "ζ = 9/8*": [-29, -21, 23, 49, 61, 71, 84, 93, 140, 146, 155, 165, 178, 233, 240, 247, 269, 275, 362, 366, 512, 516, 601, 629], "ζ = 3/2": [-23, 18, 29, 30, 63, 92, 95, 100, 124, 155, 165, 170, 214, 217, 235, 243, 267, 272, 385, 412, 516, 525, 556, 600]}, "(ζ, ζ, 0)": {"ζ = 0": [0, 0, 0, 76, 76, 76, 92, 107, 145, 146, 148, 178, 178, 226, 232, 238, 266, 300, 373, 373, 501, 537, 601, 620], "ζ = 1/6*": [-40, -33, 26, 58, 67, 88, 94, 103, 146, 151, 157, 181, 189, 222, 226, 235, 268, 288, 364, 384, 514, 535, 594, 604], "ζ = 1/4*": [-48, -31, 21, 64, 72, 83, 91, 101, 152, 153, 156, 182, 199, 219, 221, 239, 267, 280, 361, 390, 524, 535, 575, 601], "ζ = 7/24*": [-48, -27, 17, 65, 75, 82, 90, 99, 148, 155, 158, 181, 205, 216, 220, 241, 267, 277, 362, 394, 526, 537, 564, 601], "ζ = 1/3*": [-46, -21, 13, 65, 75, 83, 91, 97, 143, 156, 159, 179, 210, 217, 220, 243, 267, 275, 366, 398, 527, 540, 553, 600], "ζ = 1/2": [-23, 18, 29, 30, 63, 92, 95, 100, 124, 155, 165, 170, 214, 217, 235, 243, 267, 272, 385, 412, 516, 525, 556, 600]}, "(0, 0, ζ)": {"ζ = 0": [0, 0, 0, 76, 76, 76, 76, 111, 145, 146, 146, 178, 178, 232, 238, 266, 266, 273, 373, 373, 501, 501, 601, 654], "ζ = 3/8*": [9, 9, 13, 65, 65, 82, 82, 105, 145, 145, 148, 176, 176, 232, 239, 266, 266, 271, 370, 370, 504, 504, 601, 652], "ζ = 3/4*": [-3, -3, 20, 53, 53, 82, 82, 96, 142, 142, 153, 169, 169, 232, 241, 266, 267, 267, 363, 363, 508, 508, 601, 647], "ζ = 9/8*": [-32, -32, 19, 54, 54, 75, 75, 92, 143, 143, 155, 162, 162, 234, 243, 259, 268, 268, 357, 357, 513, 513, 601, 641], "ζ = 3/2": [-40, -40, 16, 63, 63, 65, 65, 92, 146, 146, 156, 157, 157, 235, 246, 253, 269, 269, 355, 355, 514, 514, 601, 638]}}, "density_of_states": {"bin_width_cm-1": 40, "percent_of_modes": [5, 10, 11, 11, 8, 12, 10, 1, 1, 7, 0, 0, 3, 6, 3, 4, 0], "percent_imaginary": 8.1}, "mean_frequency_cm-1": null, "zero_point_energy_meV_per_atom": null, "vibrational_entropy_J_per_K_mol_atoms": null, "isochoric_heat_capacity_J_per_K_mol_atoms": null}, "ground_state": {"method": "r²SCAN+U", "program": "our DFT code", "energy_above_hull_meV_per_atom": 66, "magnetic_order": "ferromagnetic", "kind_of_order_is_decided_in_this_method": false}, "notes_on_the_results": {"notes": ["There are imaginary modes at 3 of the 4 wavevectors that were calculated. The lowest calculated mode is 53i cm⁻¹ at q = (1/2, 0, 1/2). It has 61% of its kinetic energy on F and 39% on Ba. F moves furthest. So the crystal would distort at 0 K, unless zero-point motion prevents it. Heat can make such a structure stable, which harmonic phonons can't show.", "The sums over the modes don't count as values, since they need every mode to be real. With every imaginary mode, which is 8.1% of all, taken as a real one of the same size, the sums over the zone give a mean frequency of 230 cm⁻¹, a zero-point energy of 42.8 meV per atom, and at 298 K an entropy of 33.8 and a heat capacity of 21.7 J/(K·mol of atoms). The lowest gap in the spectrum runs from 111 to 124 cm⁻¹.", "The forces are those of its calculated ferromagnetic order at 0 K.", "The remaining notes are on the crystal's structure and ground state.", "The crystal lies 66 meV per atom above another structure of this formula, one built by analogy with a form of BaCrF₆, in space group P-1.", "The magnetic order is undecided, since the lowest states are too close to rank with confidence.", "The gap depends on the order: in r²SCAN+U and on the same k-points, another state, with opposed spins and no net moment, has a gap that is 0.11 eV wider."]}, "run_times": {"this_property": ["Our DFT code, r²SCAN+U single point (8 atoms, 200 k-points, spin-polarised): 21 s on 4 vCPUs (AMD EPYC).", "Our DFT code, r²SCAN+U single point, 42 runs (spin-polarised): from 18 s (8 atoms, 200 k-points) to 2.4 min (16 atoms, 100 k-points) on 16 vCPUs, summing to 28 min.", "Our DFT code, PBEsol+U single point, 5 runs (8 atoms, spin-polarised): from 4 s (3×3×3 k-mesh, light settings) to 13 s (6×6×6 k-mesh) on 4 vCPUs (AMD EPYC), summing to 34 s.", "Our DFT code, PBEsol+U search for the lowest filling of the orbitals, 2 runs (8 atoms, spin-polarised, light settings): 3 s (16 k-points) and 17 s (25 k-points) on 4 vCPUs (AMD EPYC).", "Our DFT code, PBEsol+U relaxation, 2 runs (8 atoms, spin-polarised): 11 s (4×4×4 k-mesh, 2 steps) and 21 s (81 k-points, 11 steps) on 4 vCPUs (AMD EPYC).", "Our DFT code, PBEsol+U single point with band energies, 2 runs (8 atoms, 6×6×6 k-mesh, spin-polarised): 18 s (bands at 33 k-points) and 26 s (bands at 81 k-points) on 4 vCPUs (AMD EPYC).", "Our DFT code, PBEsol+U DFPT permittivity and Born charges with their ground state (8 atoms, 98 k-points, further k-points of its own for the field's response, spin-polarised): 26 s on 16 vCPUs (AMD EPYC).", "phonopy, phonon spectrum and thermal properties from given force constants (8 atoms): 3 s on 4 vCPUs (Intel Xeon).", "phonopy, phonon density of states from given force constants (8 atoms): 2 s on 4 vCPUs (Intel Xeon).", "phonopy, phonon dispersion from given force constants (8 atoms): 1 s on 4 vCPUs (Intel Xeon).", "Together these used 7.9 vCPU-hours."]}}